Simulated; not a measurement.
{"formula": "Au4In2Ga", "space_group": "Cmcm", "property": "relaxed structure and formation energy", "method": {"name": "r²SCAN", "program": "dft", "known_error": "On alloys and other crystals with few anions or none in our tests, it missed measured formation enthalpies by 0.05 eV per atom and volumes by 1.5% on average. Its competing phases and elements may have used any of our builds. Put on one zero, their energies agreed within 0.13 meV per atom in nine of ten, but about one magnetic run in fifty ended in another state."}, "notes": ["The values with spin–orbit coupling rest on a further run, with no atom moved. All the others leave it out.", "The hull is built from a list of measured and predicted phases of these elements, in the same method. Most of those were relaxed by a learned potential and then loosely by DFT, which in a few left the potential's cell as it was.", "In our tests the cohesive energies of 22 transition metals missed by 0.4 eV per atom on average, and a compound carries its elements' errors in proportion.", "The states at the Fermi level are averaged over about 0.1 eV.", "A label such as Au1 counts that element's sites, in the structure's order.", "The formation energy is relative to fcc Au, tetragonal In and α-Ga.", "Our list of phases has no other structure of this formula, so none was compared."], "structure": {"cell": {"a": 16.993, "b": 6.748, "c": 5.42}, "sites": [["Au", "8e", 0.0836, 0, 0], ["Au", "8g", 0.1482, 0.3595, 0.25], ["In", "8g", 0.1934, 0.751, 0.25], ["Ga", "4c", 0, 0.2844, 0.25]], "relaxed_in": "r²SCAN", "before_relaxation": {"source": "a calculated one from the Alexandria database", "space_group": "P2_1/m", "cell": {"a": 6.667, "b": 5.449, "c": 9.345, "beta": 110.41}, "sites": [["Au", "2e", 0.0148, 0.25, 0.293], ["Au", "2e", 0.7204, 0.25, 0.7056], ["Au", "4f", 0.4174, 0.0001, 0.8373], ["In", "2e", 0.0731, 0.25, 0.6076], ["In", "2e", 0.4625, 0.25, 0.3924], ["Ga", "2e", 0.7981, 0.25, 0.9995]]}}, "values": {"formation_energy_eV_per_atom": -0.127, "energy_above_hull_meV_per_atom": 100, "cohesive_energy_eV_per_atom": 3.17, "band_gap_eV": 0.0, "states_at_fermi_level_per_eV_per_atom": 0.33, "unenhanced_sommerfeld_coefficient_mJ_per_K2_per_mol_of_atoms": 0.78, "density_g_per_cm3": 11.62, "volume_Å3_per_atom": 22.2, "magnetic_order": "none", "formation_energy_with_spin_orbit_eV_per_atom": -0.133, "band_gap_with_spin_orbit_eV": 0.0, "states_at_fermi_level_with_spin_orbit_per_eV_per_atom": 0.33, "dimensions_of_bonding": 3, "is_polar": false, "nearest_neighbours_Å": {"Au–Ga": 2.57, "Au–Au": 2.71, "Au–In": 2.75}, "neighbours": {"Au1": "5 Au (2 at 2.71, 1 at 2.84 and 2 at 2.99 Å), 2 Ga at 2.75 Å and 2 In at 2.85 Å", "Au2": "1 Ga at 2.57 Å, 4 In (1 at 2.75, 1 at 2.79 and 2 at 2.91 Å) and 4 Au (2 at 2.99 and 2 at 3.31 Å)", "In": "6 Au at 2.75 to 2.91 Å and 2 In at 3.32 Å", "Ga": "6 Au (2 at 2.57 and 4 at 2.75 Å)"}, "shortest_distances_of_other_pairs_Å": {"Ga–Ga": 3.98}, "lowest_mixture_of_other_formulas": [{"formula": "AuIn", "space_group": "Cmcm", "share_of_atoms": 0.51, "formation_energy_eV_per_atom": -0.28, "structure_is_from": "our own calculations"}, {"formula": "Au3Ga2", "space_group": "Pnma", "share_of_atoms": 0.357, "formation_energy_eV_per_atom": -0.187, "structure_is_from": "Alexandria"}, {"formula": "Au10In3", "space_group": "P6_3/m", "share_of_atoms": 0.133, "formation_energy_eV_per_atom": -0.131, "structure_is_from": "the Materials Project"}], "energy_above_that_mixture_meV_per_atom": 100}, "notes_on_the_results": {"notes": ["DFT reaches this structure both by itself and after a learned potential has taken the relaxation's first steps. No distortion of lower symmetry was looked for, except any that an order of spins or orbitals brings, so the crystal may be unstable against one.", "The crystal's relaxation began in space group P2_1/m with 14 atoms in the primitive cell, and ended within 0.03 Å of the higher symmetry of space group Cmcm.", "No lower state came from starting with parallel spins."]}, "run_times": {"relaxation_and_ground_state": ["The learned potential PET-MAD, first guess at the structure, which DFT may not use (14 atoms): 10 s on 4 vCPUs (AMD EPYC).", "r²SCAN single point, 3 runs (14 atoms): from 36 s (112 k-points, light settings) to 46 s (36 k-points, spin-polarised) on 4 vCPUs (Intel Xeon), summing to 2.0 min.", "r²SCAN single point, 2 runs (14 atoms, 112 k-points, spin-polarised, light settings): 20 to 23 s each on 16 vCPUs (Intel Xeon).", "r²SCAN relaxation, 3 runs (14 atoms): from 19 s (48 k-points, 4 steps) to 63 s (300 k-points, 6 steps) on 16 vCPUs (Intel Xeon), summing to 1.9 min.", "r²SCAN single point with band energies (14 atoms, 150 k-points, bands at 224 k-points): 33 s on 16 vCPUs (Intel Xeon).", "r²SCAN single point with density of states (14 atoms, 80 k-points, 640-point k-mesh for the density of states): 22 s on 16 vCPUs (Intel Xeon).", "r²SCAN+SOC single point with density of states (14 atoms, 80 k-points, 640-point k-mesh for the density of states): 86 s on 16 vCPUs (Intel Xeon).", "Together these used 89 vCPU-minutes."]}}